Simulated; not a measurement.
{"formula": "Ca2ScPt3Ge4", "space_group": "P-4m2", "property": "orbital make-up of the electronic states", "method": {"name": "r²SCAN, with Löwdin's projections of the states", "program": "our DFT code", "known_error": "In our tests on 61 crystals, our DFT code and VASP agreed within 0.05 eV on a centre and 1 point on a share nine times in ten, but another choice of orbitals often changes a share by 10 to 60% of itself, and typically moves a centre by 0.1 eV, or by 0.3 for an early metal's d and 0.7 for a metal's p."}, "notes": ["Our DFT code projects the states on free atoms' orbitals, made orthogonal by Löwdin's method, and our own script averages over energy, so counts and shares are approximate.", "A shell's centre is the mean energy of the middle 80% of its filled states, over all its element's atoms, and its marks are the means around their 10% and 90% points. Its count includes its share of the bonds, so a formally empty shell has one too.", "Energies are from the Fermi level, and states are counted down to −12 eV, or −17 for Sc 3d, Ge 4s and Ge 4p. A shell may have gaps between its marks, so its centre is a mean and needn't be a level. Weight in a distant band can pull a mark far out, and the centre too.", "Densities of states are of both spins, and are converged to about 5%, except beside narrow peaks and in dips. Those at the Fermi level are averaged over about 0.1 eV, so beside a steep edge they take in its tail.", "The rest of the states lies in shells that aren't named, such as most elements' outer s, or in no orbital, as between the atoms. Most metals' empty p shells aren't projected on, so their neighbours' counts and shares take in part of that weight.", "The empty d shell of Ca is projected on for the shares, and not for the counts.", "The d shells of Ca and Sc are wide enough to take in part of the neighbours' states, so their weight in the filled states and at the Fermi level can be too high.", "These states are calculated without spin–orbit coupling, which would split Pt 5d."], "structure": {"cell": {"a": 4.216, "c": 11.002}, "sites": [["Ca", "2g", 0, 0.5, 0.2558], ["Sc", "1a", 0, 0, 0], ["Pt", "1b", 0.5, 0.5, 0], ["Pt", "2g", 0, 0.5, 0.6225], ["Ge", "1c", 0.5, 0.5, 0.5], ["Ge", "1d", 0, 0, 0.5], ["Ge", "2g", 0, 0.5, 0.8483]], "relaxed_in": "r²SCAN", "starting_structure": "a calculated one from the Alexandria database"}, "values": {"filled_shells": {"Sc 3d": {"electrons_per_atom": 1.9, "centre_eV": -1.87, "lower_mark_eV": -6.1, "upper_mark_eV": -0.2}, "Pt 5d": {"electrons_per_atom": 9.0, "centre_eV": -3.75, "lower_mark_eV": -5.6, "upper_mark_eV": -1.8}, "Ge 4s": {"electrons_per_atom": 1.5, "centre_eV": -8.75, "lower_mark_eV": -11.2, "upper_mark_eV": -2.7}, "Ge 4p": {"electrons_per_atom": 3.1, "centre_eV": -3.13, "lower_mark_eV": -6.5, "upper_mark_eV": -0.5}}, "states_at_the_fermi_level_per_eV_per_atom": 0.47, "mean_states_per_eV_per_atom_in_ranges_from_the_fermi_level": {"−1.5 to 0 eV": 0.58, "−0.3 to 0 eV": 0.58, "0 to 0.3 eV": 0.42, "0 to 1.5 eV": 0.34}, "shares_at_the_fermi_level_percent": {"Ge 4p": 40, "Pt 5d": 21, "Sc 3d": 15, "Ca 3d": 11, "Ge 4s": 5, "the rest": 8}, "states_at_the_fermi_level_per_eV_per_atom_of_its_element": {"Ca 3d": 0.25, "Sc 3d": 0.72, "Pt 5d": 0.34, "Ge 4s": 0.057, "Ge 4p": 0.48}}, "ground_state": {"method": "r²SCAN", "program": "our DFT code", "energy_above_hull_meV_per_atom": 105, "magnetic_order": "none"}, "notes_on_the_results": {"notes": ["Within 1.5 eV of the Fermi level the density of states, per eV and atom and averaged over about 0.1 eV, is highest (0.66) at −0.30 eV. Within 1.5 eV of the Fermi level it is lowest (0.22) at +1.25 eV."]}, "run_times": {"this_property": ["Our DFT code, r²SCAN single point with density of states, 2 runs (10 atoms, 324 k-points, 1,536-point k-mesh for the density of states): 23 to 45 s each on 16 vCPUs.", "Of these, the runs added for the analysis of the shells (methods run: r²SCAN) used 12 vCPU-minutes.", "Of these, the runs added for the analysis of the Fermi level (methods run: r²SCAN) used 6.1 vCPU-minutes.", "A calculation may also rest on runs that weren't added for it."]}}